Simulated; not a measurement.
{"formula": "Sb4O5Cl2", "space_group": "P2_1/c", "property": "band gap", "method": {"name": "HSE06, without phonons or spin–orbit coupling, but for the values that name the coupling", "program": "dft", "known_error": "In our tests on 31 oxides and halides of Zn, Cd, Ga, In, Ge, Sn or Sb, HSE06's gap was nearly always narrower than the measured one, by 0.55 eV on average."}, "notes": ["The change that spin–orbit coupling makes to the gap is from HSE06 made self-consistent with it.", "Coordinates of k are in the reciprocal axes of the conventional cell."], "values": {"band_gap_eV": 3.52, "gap_type": "indirect", "valence_top_at": "Γ", "conduction_bottom_at": "zone-boundary point k = (0.5, 0, 0)", "least_direct_gap_eV": 3.95, "least_direct_gap_at": "Γ", "band_gap_with_spin_orbit_eV": 3.41, "least_direct_gap_with_spin_orbit_eV": 3.88}, "measured": ["The measured optical gap is 3.38 eV, from a Tauc plot that assumes a direct gap, at an unstated temperature, by diffuse reflectance, on a powder, taken here to be of the form with space group P2_1/c (Yang et al., Scientific Reports, 2016).", "A measured optical gap includes the effect of vibrations, which usually narrow it, by as much as 1 eV in the widest gaps. The exciton's binding lowers it too, and only some calculations include that. It can lie above a calculated one where the gap is indirect or forbidden, or where it is read from a Tauc plot, which depends on the kind of transition that is assumed.", "Measured: band gap 3.37 eV (monoclinic, powder, UV-vis diffuse reflectance).", "Measured: band gap 3.38 eV (monoclinic, powder, UV-vis diffuse reflectance)."], "structure": {"cell": {"a": 6.246, "b": 5.135, "c": 13.42, "beta": 98.51}, "sites": [["Sb", "4e", 0.1874, 0.223, 0.5536], ["Sb", "4e", 0.2074, 0.6143, 0.8001], ["O", "2a", 0, 0, 0], ["O", "4e", 0.0708, 0.0072, 0.4186], ["O", "4e", 0.0728, 0.1632, 0.2098], ["Cl", "4e", 0.4879, 0.2073, 0.885]], "relaxed_in": "r²SCAN+rVV10", "starting_structure": "a measured one from the Crystallography Open Database"}, "ground_state": {"method": "r²SCAN+rVV10", "program": "dft", "energy_above_hull_meV_per_atom": 0, "band_gap_eV": 2.91, "band_gap_with_spin_orbit_eV": 2.8, "magnetic_order": "none"}, "run_times": {"this_property": ["HSE06 single point with band energies (22 atoms, 24 k-points, bands at 8 k-points): 93 s on 16 vCPUs (AMD EPYC).", "HSE06 single point (22 atoms, 8 k-points): 17 s on 16 vCPUs (AMD EPYC).", "HSE06+SOC single point (22 atoms, 8 k-points): 92 s on 16 vCPUs (AMD EPYC).", "Together these used 54 vCPU-minutes."]}}